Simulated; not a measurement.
{"formula": "K2SrNi(NO2)6", "space_group": "Fm-3", "property": "band gap", "method": {"name": "HSE06, without phonons or spin–orbit coupling", "program": "dft", "known_error": "In our tests on 44 magnetic insulators of 3d metals, HSE06 missed the measured gap, mostly an edge of absorption, by 0.7 eV on average, and was usually too wide."}, "notes": ["The least direct gap is taken within one spin.", "Excitations within a partly filled d shell can absorb light far below this gap.", "The remaining notes are on the crystal's structure and ground state.", "r²SCAN+U can choose the wrong magnetic order, or give one to a crystal that really has none."], "caution": "The crystal's structure or ground state is in some doubt; see the notes after the results.", "structure": {"cell": {"a": 10.48}, "sites": [["K", "8c", 0.25, 0.25, 0.25], ["Sr", "4a", 0, 0, 0], ["Ni", "4b", 0.5, 0.5, 0.5], ["N", "24e", 0.3014, 0, 0], ["O", "48h", 0, 0.1015, 0.2394]], "relaxed_in": "r²SCAN+U (U = 2.4 eV on Ni)", "starting_structure": "a measured one from the Crystallography Open Database"}, "values": {"band_gap_eV": 3.79, "gap_type": "indirect", "valence_top_at": "Γ", "conduction_bottom_at": "X", "least_direct_gap_eV": 3.84, "least_direct_gap_at": "X", "sizes_of_the_largest_moments_within_atomic_spheres_μB": {"Ni": 1.63}}, "ground_state": {"method": "r²SCAN+U", "program": "dft", "energy_above_hull_meV_per_atom": 111, "band_gap_eV": 2.27, "magnetic_order": "ferromagnetic", "kind_of_order_is_decided_in_this_method": false}, "notes_on_the_results": {"notes": ["Both edges belong to the majority spin.", "The remaining notes are on the crystal's structure and ground state.", "The magnetic order is undecided, since the lowest states are too close to rank with confidence. The spins lie 7.4 Å or more apart and hardly couple, so they would be paramagnetic at all but the lowest temperatures.", "The gap depends on the order: in r²SCAN+U and on the same k-points, another state, with opposed spins and no net moment, has a gap that is 0.06 eV wider."]}, "run_times": {"this_property": ["HSE06 single point with band energies (22 atoms, 3×3×3 k-mesh, bands at 2 k-points, spin-polarised): 32 s on 16 vCPUs (AMD EPYC)."]}}